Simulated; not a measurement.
{"formula": "PbS", "space_group": "Fm-3m", "property": "sound speeds, the Debye temperature, and rough estimates of the thermal conductivity", "method": {"name": "Christoffel's equation for sound, starting from the crystal as relaxed in vdW-DF2", "program": "VASP 6.6.1", "run_in": "vdW-DF2", "by_quantity": ["Debye temperature, longitudinal speed of sound, transverse speed of sound: vdW-DF2, from the elastic constants"], "in_general": "The elastic constants, from strained cells in the ground state's own method, give the speeds and the Debye temperature. Cahill's model gives the conductivity of a glass, and Slack's formula a rough one for the crystal, with no scattering calculated and the anharmonicity guessed from Poisson's ratio. In our test on 51 measured crystals, with r²SCAN's elastic constants, Slack's was typically off by a factor of 2.6, either way. The ground state's own program gives the stresses. Our own scripts fit the elastic constants to them, and apply the published formulas."}, "values": {"longitudinal_sound_speed_of_a_polycrystal_in_km/s": 3.51, "shear_sound_speed_of_a_polycrystal_in_km/s": 2.01, "Debye_mean_of_the_sound_speeds_in_km/s": 2.19, "highest_sound_speed_in_any_direction_in_km/s": 3.98, "lowest_sound_speed_in_any_direction_in_km/s": 1.68, "acoustic_impedance_of_a_polycrystal_in_MRayl": 23.6, "Debye_temperature_from_the_elastic_constants_in_K": 211, "least_lattice_thermal_conductivity_at_300_K_by_Cahill's_model_in_W/(m_K)": 0.42, "lattice_thermal_conductivity_at_300_K_by_Slack's_formula_in_W/(m_K)": 9.9}, "structure": {"cell": {"a": 6.178}, "sites": [["Pb", "4a", 0, 0, 0], ["S", "4b", 0.5, 0.5, 0.5]], "relaxed_in": "vdW-DF2", "starting_structure": "a measured one from the Crystallography Open Database"}, "notes_on_the_results": {"notes": ["Sound, from the elastic constants by VASP's vdW-DF2: in a polycrystal 3.51 km/s lengthwise and 2.01 in shear, from a bulk modulus of 46.8 GPa, a shear modulus of 27.1 GPa and a density of 6.74 g/cm³. Its acoustic impedance is 23.6 MRayl.", "The three waves' speeds in km/s are 3.98, 1.68 and 1.68 along a. Over all directions they range from 1.68 to 3.98.", "Debye temperature: 211 K, from a mean speed of 2.19 km/s, which is over the single crystal's directions and weights the slowest waves most.", "Cahill's model gives 0.42 W/(m K) at 300 K for the conductivity that its lattice would have as a glass, which is roughly the least that it could have.", "Slack's formula gives 9.9 W/(m K) at 300 K, for 2 atoms in the primitive cell and a Grüneisen parameter of 1.53, which is only guessed from Poisson's ratio, 0.26. No scattering of phonons was calculated."]}, "run_times": {"this_calculation": ["The learned potential PET-OMat, finite-difference Hessian to precondition DFT's relaxation, 2 runs (2 atoms): 1 s each on 4 vCPUs (AMD EPYC).", "VASP, vdW-DF2 relaxation in a fixed cell for the elastic constants, 2 runs (2 atoms, 7×7×7 k-mesh, 1 step): 17 to 25 s each on 16 vCPUs (AMD EPYC).", "Together these used 11 vCPU-minutes."]}}